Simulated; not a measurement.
{"series": "Loss of OPh from Si(OPh)Z3 as a radical, in the gas", "what_changes": "the ligand Z, which stays", "about": "These values are gathered from the members' own records, and the series may have further members that aren't given here. A pair of members is compared in the methods that have both. The methods disagree on it if two put it in opposite orders, each by more than any stated margin, and it's otherwise too close to tell if one is within that margin. Signs are counted likewise. A percentage is null where the mean size is within the margin. Agreement between methods doesn't show that they're right.", "quantities": [{"quantity": "the reaction's enthalpy at 298 K, in kJ/mol", "methods_and_checks": ["Single points, in Gaussian bases, on PBE0-D3(BJ) structures, with shared vibrational and spin–orbit terms. CCSD(T) is in a triple-zeta basis, with MP2's correction to quadruple zeta. A member may never have been made. The check that follows covers only the members that are marked as within it. On 36 measured main-group bond enthalpies (nearly all to H, halogens or alkyls, and none of them to Ga or In), ωB97M-V is off by a mean of 10 kJ/mol (3.1%), and passes the marks that were set beforehand."], "members": [{"member": "SiH3(OPh) (Z = H)", "ωB97M-V": 390.0, "PBE0-D3(BJ)": 366.2, "r²SCAN-D4": 356.4, "ωB97M(2)": 391.9, "CCSD(T)": 387.2}, {"member": "SiMe3(OPh) (Z = Me)", "ωB97M-V": 430.3, "PBE0-D3(BJ)": 400.4, "r²SCAN-D4": 392.9, "ωB97M(2)": 429.7, "CCSD(T)": 425.5}, {"member": "SiF3(OPh) (Z = F)", "ωB97M-V": 449.0, "PBE0-D3(BJ)": 422.5, "r²SCAN-D4": 415.6, "ωB97M(2)": 445.8, "CCSD(T)": 449.8}, {"member": "SiCl3(OPh) (Z = Cl)", "ωB97M-V": 414.5, "PBE0-D3(BJ)": 385.7, "r²SCAN-D4": 376.3, "ωB97M(2)": 418.0, "CCSD(T)": 415.5}, {"member": "Si(NMe2)3(OPh) (Z = NMe2, dimethylamido)", "ωB97M-V": 451.1, "PBE0-D3(BJ)": 417.8, "r²SCAN-D4": 406.4, "ωB97M(2)": 448.1, "CCSD(T)": 445.7}, {"member": "Si(OMe)3(OPh) (Z = OMe, methoxo)", "ωB97M-V": 453.5, "PBE0-D3(BJ)": 424.0, "r²SCAN-D4": 414.5, "ωB97M(2)": 450.5, "CCSD(T)": 451.1}], "agreement": {"margin": 4.0, "all methods": {"on_each_member's_sign": {"agree": 6, "disagree": 0}, "on_each_pair's_order": {"agree": 12, "disagree": 0, "too_close_to_tell": 3}}, "PBE0-D3(BJ) against ωB97M-V": {"on_each_member's_sign": {"agree": 6, "disagree": 0}, "on_each_pair's_order": {"agree": 12, "disagree": 0, "too_close_to_tell": 3}, "mean_difference": -28.6, "mean_absolute_difference_as_percent_of_the_mean_size": 6.6, "mean_absolute_difference_in_changes_between_members_as_percent_of_their_mean_size": 13.1}, "r²SCAN-D4 against ωB97M-V": {"on_each_member's_sign": {"agree": 6, "disagree": 0}, "on_each_pair's_order": {"agree": 12, "disagree": 0, "too_close_to_tell": 3}, "mean_difference": -37.7, "mean_absolute_difference_as_percent_of_the_mean_size": 8.7, "mean_absolute_difference_in_changes_between_members_as_percent_of_their_mean_size": 16.5}, "ωB97M(2) against ωB97M-V": {"on_each_member's_sign": {"agree": 6, "disagree": 0}, "on_each_pair's_order": {"agree": 13, "disagree": 0, "too_close_to_tell": 2}, "mean_difference": -0.733, "mean_absolute_difference_as_percent_of_the_mean_size": 0.6, "mean_absolute_difference_in_changes_between_members_as_percent_of_their_mean_size": 11.3}, "CCSD(T) against ωB97M-V": {"on_each_member's_sign": {"agree": 6, "disagree": 0}, "on_each_pair's_order": {"agree": 12, "disagree": 0, "too_close_to_tell": 3}, "mean_difference": -2.27, "mean_absolute_difference_as_percent_of_the_mean_size": 0.7, "mean_absolute_difference_in_changes_between_members_as_percent_of_their_mean_size": 11.0}}}, {"quantity": "the length of the bond that breaks, in Å", "methods_and_checks": ["Relaxed in PBE0-D3(BJ), in the DFT code. On 33 measured gas-phase bond lengths, PBE0-D3(BJ) is off by a mean of 0.009 Å (0.5%), and passes the marks that were set beforehand."], "members": [{"member": "SiH3(OPh) (Z = H)", "PBE0-D3(BJ)": 1.654}, {"member": "SiMe3(OPh) (Z = Me)", "PBE0-D3(BJ)": 1.671}, {"member": "SiF3(OPh) (Z = F)", "PBE0-D3(BJ)": 1.603}, {"member": "SiCl3(OPh) (Z = Cl)", "PBE0-D3(BJ)": 1.618}, {"member": "Si(NMe2)3(OPh) (Z = NMe2, dimethylamido)", "PBE0-D3(BJ)": 1.666}, {"member": "Si(OMe)3(OPh) (Z = OMe, methoxo)", "PBE0-D3(BJ)": 1.636}]}]}